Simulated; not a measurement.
{"formula": "CsK2SbF6", "space_group": "R3", "property": "Mössbauer parameters", "of": {"nucleus": "121Sb"}, "method": {"name": "r²SCAN", "program": "dft", "known_error": "In our tests its isomer shifts missed 16 measured ones by 0.5 mm/s on average, and its quadrupole couplings missed 83 measured ones of various elements, three of them Sb's, by 10% in the median."}, "notes": ["The parameters are for atoms at rest. Velocities are for the γ ray of 37.13 keV. The coupling is eQVzz, for the ground level's tabulated quadrupole moment Q of −543 mb (Stone, IAEA, INDC(NDS)-0833, 2021).", "The isomer shift is against InSb, from the density at the nucleus by a straight line that is fitted to the measured shifts of 16 sites. In our tests that line put InSb itself at +0.47 mm/s, and not at zero. How well it ranks similar crystals hasn't been tested.", "Spin–orbit coupling is left out, which can move the gradients at and beside Sb. In our tests it moved some heavy elements' by next to nothing, and Bi's in Bi₂Se₃ by over half.", "The remaining notes are on the crystal's structure and ground state.", "The gap of a halide in r²SCAN is typically 25 to 35% too narrow, by our tests."], "values": {"sites": {"Sb": {"isomer_shift_mm_per_s": -6.97, "quadrupole_coupling_mm_per_s": 10.99, "Vzz_1e21_V_per_m2": -25.1, "asymmetry": 0, "Vzz_axis": "along c"}}}, "structure": {"cell": {"a": 6.779, "c": 15.4}, "sites": [["Cs", "3a", 0, 0, 0], ["K", "3a", 0, 0, 0.2393], ["K", "3a", 0, 0, 0.747], ["Sb", "3a", 0, 0, 0.5119], ["F", "9b", 0.0104, 0.3533, 0.8095], ["F", "9b", 0.1127, 0.6722, 0.2673]], "relaxed_in": "r²SCAN", "starting_structure": "a calculated one from the Alexandria database"}, "ground_state": {"method": "r²SCAN", "program": "dft", "energy_above_hull_meV_per_atom": 52, "magnetic_order": "none"}, "notes_on_the_results": {"notes": ["By Löwdin's projections, Sb's valence shell holds 1.73 s and 1.54 p electrons, of which the p orbital along the axis of Vzz holds 0.65 electrons, and the two across it 0.45 each on average. These counts move charge from anions to cations, so they compare only between sites with like neighbours, and to about 0.03 electron. In our tests an imbalance of under 0.2 electron followed the gradient poorly. In a few test crystals an s electron was worth about −19 mm/s of shift, and a p electron +1."]}, "run_times": {"this_property": ["r²SCAN single point with electric field gradients (10 atoms, 6×6×6 k-mesh): 19 s on 4 vCPUs (Intel Xeon).", "r²SCAN single point (10 atoms, 6×6×6 k-mesh): 33 s on 4 vCPUs (Intel Xeon).", "Together these used 3.5 vCPU-minutes."]}}